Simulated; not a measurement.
{"formula": "Sc3Ni4Zn4", "space_group": "Immm", "property": "plasma frequency and Fermi velocity", "method": {"name": "r²SCAN", "program": "The DFT code and BoltzTraP2 26.3.1", "known_error": "In our tests on 28 metals, its plasma frequencies missed the measured ones by 13% in the median and were mostly too high, most of all in the magnets Fe and FeSn, at 1.7 and 2.6 times the measured."}, "notes": ["BoltzTraP2 interpolated the bands from 1483 irreducible k-points. The sums over the Fermi surface are at 300 K, without spin–orbit coupling. The plasma frequency is Drude's, unscreened. All electrons are taken to have one mean free path λ, which isn't calculated. Correlations that make electrons heavier are left out."], "structure": {"cell": {"a": 3.767, "b": 6.881, "c": 12.804}, "sites": [["Sc", "2a", 0, 0, 0], ["Sc", "4j", 0.5, 0, 0.3764], ["Ni", "4h", 0, 0.1716, 0.5], ["Ni", "4i", 0, 0, 0.226], ["Zn", "8l", 0, 0.3077, 0.3294]], "relaxed_in": "r²SCAN", "starting_structure": "a calculated one from the Alexandria database"}, "values": {"plasma_frequency_eV": 3.68, "rms_fermi_velocity_1e5_m_per_s": 3.97, "resistivity_times_mean_free_path_1e-16_ohm_m2": 15.3, "lowest_plasma_frequency_eV": 2.95, "highest_plasma_frequency_eV": 4.75, "resistivity_times_mean_free_path_along_best_axis_1e-16_ohm_m2": 9.25, "resistivity_times_mean_free_path_along_worst_axis_1e-16_ohm_m2": 24.3}, "ground_state": {"method": "r²SCAN", "program": "dft", "energy_above_hull_meV_per_atom": 91, "magnetic_order": "none"}, "notes_on_the_results": {"notes": ["The plasma frequency is 4.75 eV along a, 3.06 along b and 2.95 along c, with a root mean square of 3.68. On their own k-mesh, these sums have 0.50 states per eV and atom at the Fermi level.", "The resistivity times λ is 9.25 × 10⁻¹⁶ Ω m² along a, 21.3 along b and 24.3 along c, with a harmonic mean of 15.3."]}, "run_times": {"this_property": ["r²SCAN single point with band energies, 8 runs (11 atoms, 288 k-points): from 12 s (bands at 93 k-points) to 32 s (bands at 320 k-points) on 16 vCPUs (Intel Xeon), summing to 3.4 min.", "BoltzTraP2, band interpolation and Boltzmann transport, 4 runs (11 atoms, 8 bands): from 5 s (93 irreducible k-points) to 15 s (1,483 irreducible k-points) on 4 vCPUs (AMD EPYC), summing to 33 s.", "Together these used 56 vCPU-minutes."]}}